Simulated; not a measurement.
{"formula": "NaLiPaI6", "space_group": "P-31c", "property": "Bader charges", "method": {"name": "r²SCAN+rVV10, with Bader's analysis of the density", "program": "our DFT code", "known_error": "In our tests on over 100 crystals, our DFT code's and VASP's mean charges of an element differed by 0.01 e in the median, and by about 0.3 e at most, in perchlorates, where our DFT code's match a calculation with all the electrons."}, "notes": ["A Bader charge is not an oxidation state: in a salt it's usually smaller, and in an alloy it also counts how the atoms share the space.", "Our own script averages the atoms' charges, and gives any maximum of the density on a bond between two like atoms of a non-metal or metalloid to those atoms.", "The values leave out spin–orbit coupling.", "The remaining notes are on the crystal's structure and ground state.", "Few compounds of Pa have been made, so a missing competing phase is likelier than usual.", "A partly filled 5f shell has several states in r²SCAN, and a calculation can end in one that is up to 0.1 eV per atom above the lowest, with another gap and another ranking of the magnetic orders.", "r²SCAN puts the filled 5f levels of protactinium too high and the empty ones too low, so the real gap may be much wider than r²SCAN's, as it was by 1.5 to 2 eV in our tests of three dioxides.", "With spin–orbit coupling a gap in r²SCAN+rVV10 is usually too narrow, so it needn't be nearer the real one than the gap without.", "r²SCAN+rVV10 can choose the wrong magnetic order, or give one to a crystal that really has none."], "caution": "The crystal's structure or ground state is in some doubt; see the notes after the results.", "structure": {"cell": {"a": 7.545, "c": 14.092}, "sites": [["Na", "2b", 0, 0, 0], ["Li", "2c", "1/3", "2/3", 0.25], ["Pa", "2d", "2/3", "1/3", 0.25], ["I", "12i", 0.0043, 0.3502, 0.1268]], "relaxed_in": "r²SCAN+rVV10", "starting_structure": "a calculated one from the Alexandria database"}, "values": {"mean_charges_e": {"Na": 0.87, "Li": 0.91, "Pa": 2.12, "I": -0.65}, "mean_basin_volumes_Å3": {"Na": 10.3, "Li": 4.2, "Pa": 22.4, "I": 51.4}}, "ground_state": {"method": "r²SCAN+rVV10", "program": "our DFT code", "energy_above_hull_meV_per_atom": 12, "magnetic_order": "antiferromagnetic", "kind_of_order_is_decided_in_this_method": false}, "notes_on_the_results": {"notes": ["The remaining notes are on the crystal's structure and ground state.", "The ground state's moments on protactinium are the spins alone, without the orbital moments that spin–orbit coupling brings. The real moments on protactinium, and their order, may be quite different, or they may vanish.", "The magnetic order is undecided, since the lowest states are too close to rank with confidence. The spins lie 7.5 Å or more apart and hardly couple, so they would be paramagnetic at all but the lowest temperatures."]}, "run_times": {"this_property": ["Our DFT code, r²SCAN+rVV10 single point with Bader charges (18 atoms, 75 k-points, spin-polarised): 2.8 min on 16 vCPUs (Intel Xeon)."]}}